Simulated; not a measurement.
{"formula": "Dy2Te4O11", "space_group": "C2/c", "property": "refractive index and optical absorption", "method": {"name": "r²SCAN by independent particles, moved to HSE06's gap, without excitons, local fields, phonons or spin–orbit coupling", "program": "our DFT code"}, "notes": ["Local fields, which are strong in a molecule or a molecular ion, would lower the index most along its bonds, and can halve the birefringence. If p, d or f levels of Te form a band edge, spin–orbit coupling mixes them, which can brighten a weak or forbidden transition, though not one that parity forbids. The 4f electrons of Dy are held in the core, so every transition from or to them is missing, and the real crystal can absorb light below these onsets.", "Coordinates of k are in the reciprocal axes of the conventional cell.", "The remaining notes are on the crystal's structure and ground state.", "Dy is calculated as trivalent, with its 4f electrons held in the core, so their moment and levels are left out. Its PAW file is pslibrary's, regenerated with an added f projector that was set by agreement with VASP.", "The gap in r²SCAN is usually too narrow, but the 4f levels that are left out, above all Pr's and Tb's, can really lie inside a wide gap, and make the real one narrower still.", "The ground state's values with spin–orbit coupling are our DFT code's without it, plus the changes that VASP finds in r²SCAN, since our DFT code can't add it with our PAW files that hold 4f electrons in the core."], "values": {"refractive_index_at_long_wavelengths": 2.08, "electronic_permittivity": 4.34, "refractive_index_at_589_nm": 2.14, "refractive_index_at_589_nm_by_polarisation": {"at 46° from c": 2.0, "along b": 2.15, "at 30° from a": 2.26}, "birefringence_at_long_wavelengths": 0.234, "birefringence_at_589_nm": 0.261, "abbe_number": 27, "onset_of_direct_absorption_at_1_per_μm_eV": 4.74, "onset_above_band_gap_eV": 0.12, "onset_of_direct_absorption_at_10_per_μm_eV": 4.85, "direct_absorption_at_589_nm_per_μm": 0, "efficiency_of_an_ideal_solar_cell_0.5_μm_thick_by_direct_absorption_percent": 0.0}, "structure": {"cell": {"a": 12.385, "b": 5.123, "c": 16.126, "beta": 105.69}, "sites": [["Dy", "8f", 0.1184, 0.2481, 0.0364], ["Te", "8f", 0.121, 0.2208, 0.6983], ["Te", "8f", 0.1288, 0.2191, 0.3745], ["O", "4e", 0, 0.6516, 0.25], ["O", "8f", 0.0238, 0.082, 0.5955], ["O", "8f", 0.0704, 0.39, 0.4555], ["O", "8f", 0.1466, 0.4439, 0.1669], ["O", "8f", 0.208, 0.0454, 0.9465], ["O", "8f", 0.2465, 0.0636, 0.6259]], "relaxed_in": "r²SCAN", "starting_structure": "a measured one from the Crystallography Open Database"}, "ground_state": {"method": "r²SCAN", "program": "our DFT code", "energy_above_hull_meV_per_atom": 0, "magnetic_order_without_4f_moments": "none"}, "notes_on_the_results": {"notes": ["Every transition is moved up by 0.80 eV, which makes the least direct gap 4.73 eV, as in HSE06. The band gap in HSE06 is 4.63 eV, and without phonons nothing is absorbed between the two.", "The transition across r²SCAN's least direct gap, at a point near k = (1, 0.4, 0), is weak: its Kane energy 2|p|²/m is 0.34 eV, as a mean over polarisations. The first transition at that point whose mean Kane energy is 1 eV or more lies 0.65 eV higher.", "The polarisations' onsets lie close together: their spread, from where one reaches 1 per μm to where all do, is 0.07 eV.", "Up to 12 eV, the mean ε₂, smoothed by 0.1 eV, has a peak of 5.6 at 7.5 eV.", "The onsets share the error of HSE06's gap. In our tests on crystals other than halides to which it gave 4 to 6 eV, HSE06 missed 14 measured band gaps by 0.4 eV on average, nearly always too narrow, and 28 edges of absorption by as much, either way."], "on_the_method": {"known_error": "We have no test with 4f electrons held in the core, and in our tests on 54 other crystals with direct gaps over 1.2 eV, it missed the refractive index measured below the gap by 3% on average."}}, "run_times": {"this_property": ["Our DFT code, HSE06 single point with band energies (34 atoms, 15 k-points, bands at 8 k-points): 8.0 min on 16 vCPUs (AMD EPYC).", "Our DFT code, r²SCAN single point with independent-particle optics, 2 runs (34 atoms, 36 k-points): 22 s (1 k-point for the optics, 80 empty bands) and 5.7 min (124 empty bands, k·p interpolation between the k-points) on 16 vCPUs (AMD EPYC).", "Together these used 3.8 vCPU-hours."]}}